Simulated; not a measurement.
{"step": "AlH2(iPr-amd)* → AlH2* + iPr-amd*", "abbreviations": {"iPr-amd": "N,N'-diisopropylacetamidinate, C8H17N2"}, "face": "NiAl(110)", "about": "Part of a network of reactions for the thermal atomic layer deposition of NiAl on itself. The slab was cut from the crystal at rev-vdW-DF2's lattice (a = 2.881 Å), and is 6.2 Å thick, with its lowest 50% of atoms held and Al and Ni outermost. In rev-vdW-DF2 it had the lowest surface energy of 8 endings of 5 low-index faces that aren't polar, each in its smallest cell, at chemical potentials midway between those of the film's equilibria with its two neighbouring solids. In rev-vdW-DF2's tests of this slab with Cl, CO and an adatom, a finer k-mesh than the energies' moved an energy of adsorption by up to 0.02 eV (1.2%), a wider cell (where the site was the same) by 0.01 eV (1.1%), and more held layers by 0.04 eV (2.9%), where the percentages are of those energies' mean size.", "method": "Plane-wave PAW DFT in our DFT code. rev-vdW-DF2 made the structures and vibrations, from starts that learned potentials proposed, and r²SCAN+rVV10, optB88-vdW and RPBE are single points on those structures. optB88-vdW is close kin to rev-vdW-DF2, so their agreement shows little, and RPBE has no dispersion, so it binds large fragments too weakly. A star marks what is adsorbed. Each fragment is alone in its cell on a clean face, where a film that grows is crowded and rough. Energies are electronic, with no zero-point energy unless they say so. The slab is Al56Ni56, with its lowest 56 atoms held, in a cell of 1.64 nm² by 25 Å, with a dipole correction. Its k-mesh is 2×2 shifted for structures and 3×3 for energies, which are extrapolated from a Gaussian smearing of 0.2 eV. Each energy had a search for lower electronic states. rev-vdW-DF2's also tested for a magnet, and the other methods have spin only where it found one. Wavenumbers are with the slab held still, so by the reduced mass the stretch of a bond to one of its atoms is too low, by up to about half where that atom is much the lighter. Reactants and products are each at their lowest found, and apart, from runs that aren't among those timed here. Free molecules and solids were relaxed in rev-vdW-DF2 too, in cells and meshes of their own, and each method has one cutoff for them and the slab. Atoms count as bonded within 1.22 times the sum of their covalent radii plus 0.1 Å, and hollows of different stacking aren't told apart.", "search": "The learned potential PET-MAD began 64 scans, and refined the lowest. Another learned potential climbed from 32 copies of the lowest tops. DFT tried 5 of the lowest paths, and a lower one may exist. Moves between sites and conformers are taken to be faster than the step. One calculator jumped between all these structures, which is the likely cause of any warning on its trajectory's energy.", "known_errors": ["Against 15 barriers of small molecules on Ru, Rh, Ir and NiAl, derived from measurements (three are those of functionals that match molecular beams, one of them RPBE), the mean absolute error was 0.41 eV (46% of the mean size) in rev-vdW-DF2, 0.50 (55%) in r²SCAN+rVV10, 0.35 (39%) in optB88-vdW and 0.16 (18%) in RPBE. On average rev-vdW-DF2 put the 7 from the gas 0.56 eV (77%) too low, the 5 splittings on the surface 0.29 eV (31%) too low and the 3 recombinations 0.28 eV (22%) too high. In rev-vdW-DF2, 29 differences between them of over 0.2 eV (0.87 on average) were 58% off, and 86% had the right sign. So rev-vdW-DF2 missed our pass mark (0.2 eV and 25%, with differences under 50% off and 85% right in sign). RPBE met it. Trends between faces are barely tested. No measured case had a halogen, a precursor or a large ligand, or was on Mo or a silicide.", "In all 26 whole reactions that were checked against tabulated enthalpies (of metal halides, carbonyls and RuO₄), all four methods put the way from the gaseous precursor to the film too far uphill, by a mean 1.6 to 1.9 eV a molecule (47% to 57% of the mean size). Their spread doesn't show this error, and how it's shared among the steps is unknown.", "A random 162 steps were searched again on PET-MAD alone, about three times as hard and from another seed. In rev-vdW-DF2 its top was over 0.1 eV lower (about 14% of a typical barrier) in 24, and that much higher in 11. Only 10 of the lower ones were converged saddles that lead to the products, and those were at most 0.5 eV lower.", "As a test of the program alone, VASP made r²SCAN+rVV10 single points on the same structures for 1099 steps of smaller fragments without spin. Its barriers differed from our DFT code's by a mean 0.004 eV (0.6% of their mean size), and by at most 0.03."], "outcome": "The top is a saddle that was converged on DFT's forces, with a negative curvature along its mode. DFT relaxations from its two sides gave the structures before and after it. Those could stop at 0.05 eV/Å, so either may be a shelf and no true minimum.", "reaction_energy_eV": {"rev-vdW-DF2": 0.84, "r²SCAN+rVV10": 0.98, "optB88-vdW": 0.79, "RPBE": 1.48, "range": "0.69 eV, 67% of their mean size (0.19 eV without RPBE)", "signs": "agree"}, "in_rev-vdW-DF2": {"apart": {"AlH2(iPr-amd)*": "Al to 2 Al and 2 Ni; H to 1 Ni (×2)", "AlH2*": "Al to 2 Al and 2 Ni; H to 1 Ni", "iPr-amd*": "N to 1 Al (×2)"}, "along_the_path": {"before": {"eV_against_the_top_on_the_structures_mesh": -1.78, "parting_Al1–N18_Å": 1.97, "bonded": "Al to 2 Al and 2 Ni; N to 1 Al; H to 1 Ni (×2)"}, "top": {"eV_against_the_top_on_the_structures_mesh": 0.0, "parting_Al1–N18_Å": 3.83, "bonded": "Al to 2 Al and 2 Ni; N to 1 Al; H to 1 Ni (×2)"}, "after": {"eV_against_the_top_on_the_structures_mesh": -0.61, "parting_Al1–N18_Å": 4.61, "bonded": "Al to 2 Al and 2 Ni; C to 1 Al; N to 2 Al; N to 1 Al; H to 1 Ni; H to 1 Al and 2 Ni"}}, "at_the_top": {"bonds_to_the_slab_Å": {"Al1–Ni(s)": [2.44, 2.46], "Al1–Al(s)": [2.66, 3.15], "N7–Al(s)": [1.92], "H29–Ni(s)": [1.57], "H30–Ni(s)": [1.57]}, "own_bonds_Å": {"C2–C6": 1.51, "C6–N7": 1.42, "N7–C8": 1.5, "C8–C10": 1.53, "C8–C14": 1.53, "C6–N18": 1.29, "N18–C19": 1.47, "C19–C21": 1.53, "C19–C25": 1.52, "Al1–H29": 1.89, "Al1–H30": 1.9}, "bader_charge_e": -0.77, "bader_charges_e": {"Al1": 0.97, "C2": 0.0, "C6": 0.98, "N7": -1.34, "C8": 0.32, "C10": 0.01, "C14": 0.02, "N18": -1.12, "C19": 0.35, "C21": 0.03, "C25": 0.02}, "work_function_eV": {"clean": 4.87, "with_it": 4.21}, "d_band_centre_of_the_bonded_atoms_when_clean_eV": -1.54, "largest_move_of_a_slab_atom_Å": 0.3, "wavenumbers_cm-1": "26i 36 55 60 66 78 105 123 128 146 151 154 191 198 206 210 223 235 255 266 271 309 321 372 394 408 446 482 545 576 592 657 712 781 792 856 887 892 909 912 928 949 1004 1015 1086 1093 1102 1108 1135 1146 1186 1260 1262 1305 1329 1338 1341 1343 1360 1364 1407 1412 1418 1423 1425 1431 1435 1442 1446 1453 1460 1513 1580 2741 2854 2923 2928 2929 2938 2945 2985 2990 2995 2999 3003 3007 3013 3017 3024 3032"}}, "notes": ["Whatever has over nine atoms other than H is in a wider cell than the rest. Each energy is taken against its own cell's clean slab.", "Past the top further bonds part, to give AlH* + iPr-amd* + H*, so the path doesn't end at the equation's products, and any backward rate follows only from detailed balance.", "No barrier was sought between the gas and its adsorbed state."], "run_times": ["a search for a fragment's poses with the learned potential PET-MAD (142 atoms): 1,685 s on 16 vCPUs (AMD EPYC).", "a search for a step's saddles with the learned potential PET-MAD (142 atoms): 6,931 s on 16 vCPUs (AMD EPYC).", "rev-vdW-DF2 search for a saddle and its ends in our DFT code, with the learned potential PET-MAD choosing the steps, 2 runs (142 atoms): 1,159 to 5,942 s each on 16 vCPUs (AMD EPYC).", "rev-vdW-DF2 relaxation of a slab in our DFT code (112 atoms): 39 s on 16 vCPUs (AMD EPYC).", "rev-vdW-DF2 single point on a slab in our DFT code, with a search for lower electronic states, 3 runs (112 to 142 atoms): 30 to 1,357 s each on 16 vCPUs (AMD EPYC, Intel Xeon).", "r²SCAN+rVV10 single point on a slab in our DFT code, with a search for lower electronic states, 2 runs (112 to 142 atoms): 181 to 652 s each on 16 vCPUs (AMD EPYC, Intel Xeon).", "optB88-vdW single point on a slab in our DFT code, with a search for lower electronic states, 2 runs (112 to 142 atoms): 49 to 223 s each on 16 vCPUs (AMD EPYC, Intel Xeon).", "RPBE single point on a slab in our DFT code, with a search for lower electronic states, 2 runs (112 to 142 atoms): 39 to 58 s each on 16 vCPUs (AMD EPYC).", "searches for saddles and their ends with a learned potential, and not DFT (142 atoms): 46 s on one shared H100.", "rev-vdW-DF2 relaxation of a held top in our DFT code, with the learned potential PET-MAD choosing the steps (142 atoms): 112 s on 16 vCPUs (AMD EPYC).", "rev-vdW-DF2 force constants of an adsorbate by finite differences in our DFT code, 5 runs (142 atoms): 966 to 2,639 s each on 16 vCPUs (AMD EPYC, Intel Xeon)."]}